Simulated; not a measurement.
{"formula": "ZrIr4Zn2Ge", "space_group": "P4/mmm", "property": "plasma frequency and Fermi velocity", "method": {"name": "r²SCAN", "program": "The DFT code and BoltzTraP2 26.3.1", "known_error": "In our tests on 28 metals, its plasma frequencies missed the measured ones by 13% in the median and were mostly too high, most of all in the magnets Fe and FeSn, at 1.7 and 2.6 times the measured."}, "notes": ["BoltzTraP2 interpolated the bands from 1071 irreducible k-points. The sums over the Fermi surface are at 300 K, without spin–orbit coupling. The plasma frequency is Drude's, unscreened. All electrons are taken to have one mean free path λ, which isn't calculated. Correlations that make electrons heavier are left out."], "values": {"plasma_frequency_eV": 3.78, "rms_fermi_velocity_1e5_m_per_s": 5.65, "resistivity_times_mean_free_path_1e-16_ohm_m2": 22.0, "lowest_plasma_frequency_eV": 3.51, "highest_plasma_frequency_eV": 4.28, "resistivity_times_mean_free_path_along_best_axis_1e-16_ohm_m2": 15.0, "resistivity_times_mean_free_path_along_worst_axis_1e-16_ohm_m2": 28.7}, "structure": {"cell": {"a": 4.19, "c": 6.676}, "sites": [["Zr", "1a", 0, 0, 0], ["Ir", "4i", 0, 0.5, 0.2705], ["Zn", "1b", 0, 0, 0.5], ["Zn", "1c", 0.5, 0.5, 0], ["Ge", "1d", 0.5, 0.5, 0.5]], "relaxed_in": "r²SCAN", "starting_structure": "a calculated one from the Open Quantum Materials Database"}, "ground_state": {"method": "r²SCAN", "program": "dft", "energy_above_hull_meV_per_atom": 39, "magnetic_order": "none"}, "notes_on_the_results": {"notes": ["The plasma frequency is 3.51 eV in the ab plane and 4.28 along c, with a root mean square of 3.78. On their own k-mesh, these sums have 0.25 states per eV and atom at the Fermi level.", "The resistivity times λ is 28.7 × 10⁻¹⁶ Ω m² in the ab plane and 15.0 along c, with a harmonic mean of 22.0."]}, "run_times": {"this_property": ["r²SCAN single point with band energies, 2 runs (8 atoms, 384 k-points): 19 s (bands at 75 k-points) and 21 s (bands at 168 k-points) on 4 vCPUs (AMD EPYC).", "r²SCAN single point with band energies, 5 runs (8 atoms, 384 k-points): from 9 s (bands at 405 k-points) to 22 s (bands at 1,071 k-points) on 16 vCPUs, summing to 76 s.", "BoltzTraP2, band interpolation and Boltzmann transport, 4 runs (8 atoms): from 6 s (4 bands, 75 irreducible k-points) to 13 s (5 bands, 1,071 irreducible k-points) on 4 vCPUs (AMD EPYC), summing to 35 s.", "Together these used 25 vCPU-minutes."]}}